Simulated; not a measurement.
{"formula": "BaLa2ZnS5", "space_group": "I4/mcm", "property": "point defect", "of": {"defect": "Ba on La's site"}, "method": {"name": "HSE06 supercell at one k-point, with the atoms held where r²SCAN left them after a search in PBEsol, and corrected for its size", "program": "VASP 6.6.1, with our DFT code for the band gap and the permittivities, and pydefect 0.10.1 for the correction", "known_error": "This sort of defect wasn't checked systematically, but donors' levels deeper than 0.1 eV were 0.3 eV from measured ones on average, and anion vacancies' 0.5 eV; it binds localised holes less deeply than our study in r²SCAN, by up to 2 eV in the widest gaps."}, "notes": ["Charges from +1 to −1 were calculated, in a supercell of 72 atoms whose images lie 11.3 Å apart. There, at one mean-value k-point, away from Γ, VASP relaxed nine defect structures with PBEsol, and then, with r²SCAN, the best at each charge that the defect held. A relaxation stops, often at its first step in the second functional, once it is predicted to gain under 4 meV more in the first or 8 meV in the second, and that gain is counted. One that runs out of steps may have up to 50 meV left. The size correction (after Kumagai and Oba) uses a static permittivity of 20 to 22 by axis.", "Only the nearest neighbours are listed, so longer bonds may be left out.", "The remaining notes are on the crystal's structure and ground state.", "The gap in r²SCAN is typically 20 to 30% too narrow, by our tests."], "caution": "Some of these results are doubtful; see the notes after them.", "values": {"host_band_gap_eV": 2.33, "stable_charges": [0, -1], "further_charges_may_be_stable": true, "transition_levels": [{"charges": "0/-1", "above_valence_band_eV": null, "below_conduction_band_eV": null}]}, "structure": {"cell": {"a": 8.009, "c": 13.671}, "sites": [["Ba", "4a", 0, 0, 0.25], ["La", "8h", 0.1632, 0.6632, 0], ["Zn", "4b", 0, 0.5, 0.25], ["S", "4c", 0, 0, 0], ["S", "16l", 0.1495, 0.6495, 0.3633]], "relaxed_in": "r²SCAN", "starting_structure": "a measured one from the Crystallography Open Database"}, "ground_state": {"method": "r²SCAN", "program": "our DFT code", "energy_above_hull_meV_per_atom": 0, "magnetic_order": "none"}, "notes_on_the_results": {"notes": ["VASP then ran HSE06 on two of the defect's structures and on the perfect cell, with the atoms held. Those are the states that were stable in r²SCAN or might become so, and the hybrid hasn't tested any other charge. The valence-band top is the perfect cell's highest level, moved by r²SCAN's step from its k-point to the true top, and the gap of 2.3 eV is HSE06's by our DFT code.", "A carrier is widely spread in the hybrid. In so small a cell its exchange with itself and the size correction then make its level too deep, so that isn't settled. In our tests such acceptors came out 0.15 to 0.35 eV deeper than measured.", "As the Fermi level rises through the gap, the defect's charge goes from 0 to −1. (0/−1) isn't settled, and came out 0.06 eV above the valence-band top and 2.28 eV below the conduction-band bottom. No positive state was found to be stable in the gap (but no starting structure put a second hole into the first one's distortion).", "Counting from the valence-band top, the study from r²SCAN's energies, in the same gap, has (0/−1) at 0.27 eV. That study's energy at a charge of 0 isn't plain r²SCAN's, whose self-interaction tends to spread a carrier. The trapped hole's energy is taken from its orbital, as calculated in the same structure without that carrier.", "At a charge of −1, it has 8 S at 2.97 to 3.25 Å and 1 La at 3.61 Å, where La had 8 S at 2.83 to 3.13 Å and 1 La at 3.70 Å. At a charge of 0, with one unpaired electron and 54% of the atoms' spin on one S, it has 8 S at 2.97 to 3.25 Å and 1 La at 3.59 Å, where La had 8 S at 2.83 to 3.13 Å and 1 La at 3.70 Å.", "At a charge of 0 a carrier has a wide orbital, which in so small a cell gains up to 0.07 eV too much by exchange with itself, so it may be bound that much less.", "Much of the conduction-band bottom lies on La, whose 4f levels r²SCAN misplaces, so the defect's levels are less sure than usual."]}, "run_times": {"this_property": ["Our DFT code, r²SCAN single point (18 atoms, 3×3×3 k-mesh): 11 s on 4 vCPUs (AMD EPYC).", "Our DFT code, HSE06 single point with band energies (18 atoms, 3×3×3 k-mesh, bands at 1 k-point): 1.8 min on 16 vCPUs (AMD EPYC).", "Our DFT code, r²SCAN single point with band energies (18 atoms, 75 k-points, bands at 4 k-points): 19 s on 4 vCPUs (AMD EPYC).", "Our DFT code, r²SCAN DFPT Γ-point phonons, permittivity and Born charges with their ground state (18 atoms, 32 k-points, further k-points of its own for the field's response): 43 s on 16 vCPUs (AMD EPYC).", "pydefect, finite-size charge corrections, 17 runs: 2 to 8 s each on 4 vCPUs (AMD EPYC), summing to 71 s.", "Its runs, timed or not, include those on the perfect crystal, and the semilocal search for the defect's structures."]}}